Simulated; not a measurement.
{"property": "XPS core-level shifts at a defect", "host": "silicon", "formula": "Si", "space_group": "Fd-3m", "defect": "As on a site of Si next to C on a site of Si", "symbol": "As_Si–C_Si(-1)", "charge": -1, "series": ["Core-level shifts of As in silicon", "Core-level shifts of C in silicon", "Core-level shifts of the host's atoms around a guest on a site of Si next to C on a site of Si in silicon"], "method": "Every value is calculated by DFT, and not measured, in the plane-wave PAW program VASP 6.6.1. The cell has 216 sites, on a lattice from r²SCAN in our DFT code, with one mean-value k-point, a cutoff of 410 eV and the PAW files As_GW, C and Si_GW. The start is the lowest state of this charge in an earlier search of many sites, shapes and spins, in r²SCAN and HSE06. Its relaxation is in the meta-GGA r²SCAN, as a closed shell. That state's bonds, charges and core levels are used to choose at most three atoms, within 5.5 Å of the defect. On that structure, r²SCAN, the screened hybrid HSE06 and the GGA PBEsol give each one's binding energy as the difference of two total energies (ΔSCF), without and with a whole core hole. Its electron leaves the cell, the valence electrons relax, and the atoms and the other core electrons are held. The hole has no spin, and there is no spin–orbit coupling. Such an energy holds a constant of the PAW file, so only its shift is given, from a reference in the same supercell. Our own code aligns each cell with the perfect one by its far atoms' core levels, and takes out the potential of a charged defect's images, as Kumagai and Oba's point charges (Phys. Rev. B 89, 195205) in the crystal's calculated static permittivity. The warm-ups start from neutral atoms' density, which in a charged cell draws a harmless warning from VASP's mixer (BRMIX).", "definitions": "A positive shift is to a higher binding energy. It's that between two peaks of one sample, with one Fermi level, in the limit of few defects. A defect that moves the Fermi level also moves all the peaks together, which isn't counted. A charged defect's own potential is counted, with no screening by free carriers or by a nearby defect of the other sign. The initial-state part is from the Kohn–Sham core level in the ground state, and the screening part is the rest, which is negative where the electrons screen the hole better than at the reference. The final state is the one that an SCF with a closed shell reached, and there are no satellites, widths or intensities. Few atoms lie beside a dilute defect, so a shift doesn't show that its peak could be seen. A small v is a vacancy.", "lab_check": "This method missed its lab check, whose mark was a mean miss of 25%. On 36 shifts of a host's atom with one or two known bonds changed, r²SCAN's mean miss was 0.63 eV, or 56% of the measured shifts' mean size (59% in HSE06 and 52% in PBEsol). Of the 34 that were measured at 0.3 eV or more, it gave 33 the right sign and 1 almost no shift, but it gave the smaller shift of Si–H in silicon the wrong sign. All are lines of O, C, Si, Ge or As, so no metal's line was checked, and none was measured at a lone defect in a bulk crystal. They are of the same bond at a surface, at an interface or in a film, where its strain, screening and charge differ. Our shift was too large in 13 of the 14 where our defect was charged (mostly O–H), and too small in 15 of the 22 where it was neutral. On 6 shifts between two forms of a guest, mostly in heavily doped or implanted samples, r²SCAN's mean miss was 2.55 eV (89%), with every sign right. Most of that miss is from two shifts in SiO₂ between forms of opposite charge, which it made about 2.5 times too large.", "known_error": "In our tests in r²SCAN, a cell about twice as large moved 35 shifts at 16 charged defects by a mean 0.02 eV (1.5% of their mean size) and at most 0.08, and 12 shifts at 6 neutral ones by a mean 0.04 eV (6%) and at most 0.15, at a deep defect in silicon. A cutoff of 600 eV with harder PAW files for the light elements moved 20 shifts by a mean 0.01 eV (0.7%). Like atoms' core levels in the perfect cells differ by up to 0.04 eV, and mostly by under 0.01, so a shift of under 0.1 eV means little. Searching 61 defects again, with three times the random moves, found a lower state at 7 of their 183 stable charges (4%).", "notes": ["With one k-point, atoms that should be alike beside a deep defect in silicon can differ in their places and shifts, and the most shifted of them is the one given. ", "This PAW file for As freezes the shallow 3d shell that holds the hole, which can put its shifts off, above all beside O or F. ", "In our tests on a few gas molecules, the frozen core of this PAW file for Si made Si 2p shifts about 10% larger than all-electron ΔSCF's in PySCF with bonds to F or Cl, and about 20% with bonds to O."], "lines": [{"line": "As 3d", "atom": "As1", "which": "the defect's own As", "neighbours_in_r²SCAN": "3 Si at 2.38 to 2.39 Å and 1 C at 3.02 Å", "against": "the line of As_Si(+1) in the same crystal", "shift_eV": {"r²SCAN": -1.61, "HSE06": -1.64, "PBEsol": -1.46}, "agreement_between_methods": "The three methods agree on the sign. They span 0.18 eV, or 11% of their mean size.", "parts_in_r²SCAN_eV": {"initial_state": -1.62, "screening": 0.01}, "alignment_and_images_included_in_r²SCAN_eV": -0.45, "reference_sites_in_r²SCAN": [{"neighbours": "4 Si at 2.42 Å"}]}, {"line": "C 1s", "atom": "C2", "which": "the defect's own C", "neighbours_in_r²SCAN": "3 Si at 1.87 to 1.88 Å", "against": "the line of C_Si(0) in the same crystal", "shift_eV": {"r²SCAN": -2.19, "HSE06": -2.32, "PBEsol": -1.95}, "agreement_between_methods": "The three methods agree on the sign. They span 0.37 eV, or 17% of their mean size.", "parts_in_r²SCAN_eV": {"initial_state": -1.92, "screening": -0.27}, "alignment_and_images_included_in_r²SCAN_eV": -0.21, "reference_sites_in_r²SCAN": [{"neighbours": "4 Si at 2.01 to 2.02 Å"}]}, {"line": "Si 2p", "atom": "Si3", "which": "the Si whose bonds the defect changes most, or one of several such, which is on or near a site of its own, 1.9 Å from the nearest part of the defect", "neighbours_in_r²SCAN": "1 C at 1.87 Å and 3 Si at 2.34 to 2.42 Å", "against": "the line of Si in the perfect crystal", "shift_eV": {"r²SCAN": -0.01, "HSE06": -0.03, "PBEsol": -0.01}, "agreement_between_methods": "The three methods agree that it's within 0.1 eV of zero. They span 0.02 eV.", "parts_in_r²SCAN_eV": {"initial_state": -0.07, "screening": 0.06}, "alignment_and_images_included_in_r²SCAN_eV": -0.23, "reference_sites_in_r²SCAN": [{"neighbours": "4 Si at 2.36 Å"}]}], "structure_in_r²SCAN": {"shape": "One As lies on a 4-fold site of Si, with 3 Si at 2.38 to 2.39 Å and 1 C at 3.02 Å. One C lies 0.72 Å from a 4-fold site of Si, with 3 Si at 1.87 to 1.88 Å. Those two atoms are 3.02 Å apart.", "largest_force_eV_per_Å": 0.03, "triplet_above_the_closed_shell_at_this_structure_and_k_point_eV": 0.52, "nearest_and_most_shifted_atoms": {"columns": "atom, x, y and z (Å from the defect's middle), and initial-state shift (eV; As 3d, C 1s and Si 2p) from its own site in the perfect crystal, or for one of the defect's own atoms from its reference", "rows": ["As1 -0.866 0.884 0.867 -1.62", "C2 0.866 -0.883 -0.867 -1.92", "Si3 1.709 -1.714 0.576 -0.07", "Si4 -0.576 -1.714 -1.709 -0.07", "Si5 1.706 0.570 -1.706 -0.05", "Si6 0.383 2.310 2.311 -0.03", "Si7 -2.310 2.310 -0.383 -0.03", "Si8 -2.300 -0.389 2.300 -0.01", "Si9 0.480 -3.192 -3.192 -0.46", "Si10 3.192 -3.192 -0.479 -0.46", "Si11 3.188 -0.483 -3.188 -0.45", "Si12 -2.142 -3.076 -0.470 -0.22", "Si13 0.471 -3.076 2.143 -0.22", "Si14 -2.144 -0.471 -3.066 -0.21", "Si15 3.066 -0.471 2.144 -0.21", "Si16 0.464 2.134 -3.066 -0.20", "Si17 1.843 -4.554 -1.842 -0.33", "Si18 1.842 -1.844 -4.555 -0.33", "Si19 4.555 -1.844 -1.841 -0.33", "Si20 -0.898 -4.527 0.898 -0.31", "Si21 4.523 0.894 0.901 -0.30"]}, "references": {"As_Si(+1)": "One As lies on a 4-fold site of Si, with 4 Si at 2.42 Å.", "C_Si(0)": "One C lies on a 4-fold site of Si, with 4 Si at 2.01 to 2.02 Å."}, "primitive_cell_Å": ["0.0000 2.7221 -2.7221", "-2.7221 -2.7221 0.0000", "0.0000 2.7221 2.7221"], "supercell_matrix": [[-3, -6, -3], [-3, 0, 3], [-3, 0, -3]], "nearest_image_Å": 16.3}, "run_times": ["r²SCAN relaxation in VASP, with core levels and a triplet's single point, 2 runs (216 atoms): 1,992 to 2,604 s each on 16 vCPUs (AMD EPYC).", "r²SCAN relaxation of the perfect cell in VASP, with core levels and Bader charges (216 atoms): 645 s on 16 vCPUs (AMD EPYC).", "r²SCAN relaxation in VASP, with core levels, a triplet's single point and Bader charges (216 atoms): 1,351 s on 16 vCPUs (AMD EPYC).", "r²SCAN single point in VASP, and its Bader charges in critic2 (216 atoms): 600 s on 16 vCPUs (AMD EPYC).", "r²SCAN single points without a core hole and with each, in VASP, from a semilocal warm-up, 4 runs (216 atoms): 972 to 2,064 s each on 16 vCPUs (AMD EPYC, Intel Xeon).", "HSE06 single point without a core hole, in VASP, from a semilocal warm-up, 4 runs (216 atoms): 932 to 1,896 s each on 16 vCPUs (AMD EPYC, Intel Xeon).", "HSE06 single point with a core hole, in VASP, from a semilocal warm-up, 6 runs (216 atoms): 1,426 to 2,680 s each on 16 vCPUs (AMD EPYC, Intel Xeon).", "PBEsol single points without a core hole and with each, in VASP, from a semilocal warm-up, 4 runs (216 atoms): 415 to 1,339 s each on 16 vCPUs (AMD EPYC).", "PBEsol single point without a core hole, in VASP, from a semilocal warm-up (216 atoms): 205 s on 16 vCPUs (AMD EPYC)."]}